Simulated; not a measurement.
{"formula": "BN", "space_group": "P6_3/mmc", "property": "a dopant's or impurity's charge states, levels and formation energy", "of": {"defect": "Sb on B's site"}, "series": ["Guests on B's site in BN (P6_3/mmc)", "Sb on B's site in different crystals"], "results": {"r²SCAN+rVV10": {"method": {"name": "r²SCAN+rVV10 supercell at one k-point, searched from several starting structures in PBEsol, corrected for its size, and set against HSE06's band edges, with the energies of the states that are stable or nearly so from a larger supercell of 200 atoms", "program": "VASP 6.6.1 for the supercells and the alignment of the band edges, and our DFT code for the host's permittivities, gap in HSE06 and competing phases, with our own scripts for the search, the relaxations and the size correction", "known_error": "As it's run here, against 16 measured levels of s and p elements on a site (12 in Si or Ge), this method was 0.09 eV off on average, or 7% of the gap (34% at worst), where guessing mid-gap is 31% off. That passed our mark. It gave no value for 2 more. The tests of the method as it's run here weren't blind: the calculation, and our rules for which values count, were refined after results on those cases had been seen, though nothing was fitted to them. Formation energies were checked only for 8 interstitial 3d metals in Si, and were 0.43 eV (16%) from measured ones on average, and mostly too low.", "formation_energies": "They are VASP's, all shifted by under 0.01 eV, which is our DFT code's difference from it on single points at a charge of 0, each with its own elements. That is because VASP's PAW files here are lighter."}, "values": {"host_band_gap_in_HSE06_eV": 5.51, "stable_charges": [2, 1, 0, -2], "transition_levels": [{"charges": "+2/+1", "above_valence_band_eV": 0.17, "below_conduction_band_eV": 5.35}, {"charges": "+1/0", "above_valence_band_eV": 0.71, "below_conduction_band_eV": 4.8}, {"charges": "0/-2", "above_valence_band_eV": 4.89, "below_conduction_band_eV": 0.63}], "formation_energy_with_fermi_level_at_valence_band_top_eV": {"+2": 3.91, "+1": 4.08, "0": 4.79, "-1": 9.8, "-2": 14.57, "-3": 20.92}, "formation_energy_with_fermi_level_in_mid_gap_eV": 4.79, "growth_for_these_energies": {"favours_the_defect": "most", "chemical_potentials_from_elements_at_0_K_eV": {"Sb": 0.0, "B": -1.77}, "in_equilibrium_with": ["N₂ gas at 1000 K and 1 bar", "elemental Sb"]}, "unpaired_electrons": {"+2": 0, "+1": 1, "0": 0, "-2": 0}, "capture_of_a_carrier": {"charge_before": -2, "captures": "hole", "zero_phonon_line_eV": 4.77, "relaxation_energy_eV": 1.11, "mean_phonon_energy_meV": null, "huang_rhys_factor": null, "classical_barrier_to_nonradiative_capture_eV": null, "emission_peak_if_radiative_eV": 3.66, "emission_width_at_300_K_eV": null}}, "bader_charges": {"method": "Bader's partition of r²SCAN+rVV10's density in our DFT code, on VASP's structures and spins, in units of e. They are usually much smaller than formal charges.", "by_the_cell's_charge": {"+2": {"guest": 2.53, "atom_that_it_replaces": 2.31, "nearest_neighbours": [{"element": "N", "count": 4, "mean_charge": -2.02, "in_the_perfect_crystal": -2.31}]}, "+1": {"guest": 1.99, "atom_that_it_replaces": 2.31, "nearest_neighbours": [{"element": "N", "count": 3, "mean_charge": -2.02, "in_the_perfect_crystal": -2.31}]}, "0": {"guest": 1.72, "atom_that_it_replaces": 2.31, "nearest_neighbours": [{"element": "N", "count": 3, "mean_charge": -2.11, "in_the_perfect_crystal": -2.31}]}, "−2": {"guest": 0.94, "atom_that_it_replaces": 2.31, "nearest_neighbours": [{"element": "B", "count": 1, "mean_charge": 1.9, "in_the_perfect_crystal": 2.31}, {"element": "N", "count": 2, "mean_charge": -2.12, "in_the_perfect_crystal": -2.31}]}}}, "second_code": {"method": "Our DFT code repeated the stable states in r²SCAN+rVV10 as single points on VASP's structures and spins, with its own PAW files and its own energies of the elements. It then searched each for a lower electronic state, with the spin free and the atoms held. The structures, the band edges, any change in a larger supercell and any hydrogen-like estimate are taken from the first calculation, so those aren't checked.", "levels_above_valence_band": {"(+2/+1)": {"VASP_eV": 0.17, "dft_eV": 0.22, "difference_as_percent_of_the_gap": 0.9}, "(+1/0)": {"VASP_eV": 0.71, "dft_eV": 0.74, "difference_as_percent_of_the_gap": 0.5}, "(0/−2)": {"VASP_eV": 4.89, "dft_eV": 4.89, "difference_as_percent_of_the_gap": 0.1}}, "formation_energy_from_the_elements_in_mid_gap": {"VASP_eV": 6.57, "dft_eV": 6.57, "difference_as_percent": 0.0}, "search_by_charge": {"+2": "It found no state more than 0.05 eV lower.", "+1": "It found no state more than 0.05 eV lower.", "0": "It found no state more than 0.05 eV lower.", "−2": "It found no state more than 0.05 eV lower."}}, "g0w0": {"method": "Our DFT code ran G₀W₀ from r²SCAN, without spin–orbit coupling, on the host's own cell, with a k-mesh of 6×6×2, and on the defect's closed shells, with the supercell's 96 sites and one k-point. A closed shell's quasiparticle gives the level with the atoms held, and our own code corrects that for the cell's size, taking its charge as a point. VASP's energy of the relaxation that follows is added where an electron leaves, and subtracted where one arrives. A level that takes several electrons at once is the mean of its steps. These levels weren't converged in the cell's size or checked against measurements, and a d or f level can depend strongly on the functional from which G₀W₀ starts.", "host's_gap_eV": 6.34, "levels": {"(+2/+1)": {"r²SCAN+rVV10's_level_as_percent_of_HSE06's_gap": 3, "G₀W₀'s_level_above_its_valence_band_eV": 0.42, "as_percent_of_its_gap": 7, "steps": [{"from_charge": 2, "to_charge": 1, "G₀W₀'s_level_with_the_atoms_held_eV": 2.14, "r²SCAN+rVV10's_relaxation_energy_in_the_first_supercell_eV": 1.78, "change_in_a_larger_supercell_eV": 0.06}]}, "(+1/0)": {"r²SCAN+rVV10's_level_as_percent_of_HSE06's_gap": 13, "G₀W₀'s_level_above_its_valence_band_eV": 0.81, "as_percent_of_its_gap": 13, "steps": [{"from_charge": 0, "to_charge": 1, "G₀W₀'s_level_with_the_atoms_held_eV": 0.4, "r²SCAN+rVV10's_relaxation_energy_in_the_first_supercell_eV": 0.4, "change_in_a_larger_supercell_eV": 0.02}]}, "(0/−2)": {"r²SCAN+rVV10's_level_as_percent_of_HSE06's_gap": 89, "G₀W₀'s_level_above_its_valence_band_eV": 5.32, "as_percent_of_its_gap": 84, "steps": [{"from_charge": 0, "to_charge": -1, "G₀W₀'s_level_with_the_atoms_held_eV": 6.01, "r²SCAN+rVV10's_relaxation_energy_in_the_first_supercell_eV": 0.44, "change_in_a_larger_supercell_eV": -0.05}, {"from_charge": -2, "to_charge": -1, "G₀W₀'s_level_with_the_atoms_held_eV": 4.25, "r²SCAN+rVV10's_relaxation_energy_in_the_first_supercell_eV": 1.14, "change_in_a_larger_supercell_eV": -0.27}]}}}}, "HSE06": {"method": {"name": "HSE06 supercell at one k-point, with the atoms relaxed from where r²SCAN+rVV10 left them after a search in PBEsol, and corrected for its size, with r²SCAN+rVV10's changes of energy in a larger supercell of 200 atoms", "program": "Our DFT code, after the semilocal runs in VASP 6.6.1, with our own scripts for the search, the relaxations and the size correction", "known_error": "As it's run here, against 18 measured levels of s and p elements on a site (13 in Si or Ge), this method was 0.08 eV off on average, or 9% of the gap (36% at worst), and mostly too high, where guessing mid-gap is 32% off. That passed our mark. The tests of the method as it's run here weren't blind: the calculation, and our rules for which values count, were refined after results on those cases had been seen, though nothing was fitted to them."}, "values": {"host_band_gap_eV": 5.51, "stable_charges": [2, 1, 0, -2], "transition_levels": [{"charges": "+2/+1", "above_valence_band_eV": 0.39, "below_conduction_band_eV": 5.12}, {"charges": "+1/0", "above_valence_band_eV": 0.7, "below_conduction_band_eV": 4.82}, {"charges": "0/-2", "above_valence_band_eV": 4.94, "below_conduction_band_eV": 0.58}]}}, "DD-RSH-CAM": {"method": {"name": "DD-RSH-CAM supercell at one k-point, with the atoms relaxed from where r²SCAN+rVV10 left them after a search in PBEsol, and corrected for its size, with r²SCAN+rVV10's changes of energy in a larger supercell of 200 atoms", "program": "Our DFT code, after the semilocal runs in VASP 6.6.1, with our own scripts for the search, the relaxations and the size correction", "known_error": "As it's run here, against 16 measured levels of s and p elements on a site (13 in Si or Ge), this method was 0.10 eV off on average, or 10% of the gap (42% at worst), and mostly too high, where guessing mid-gap is 31% off. That passed our mark. It gave no value for 2 more. The tests of the method as it's run here weren't blind: the calculation, and our rules for which values count, were refined after results on those cases had been seen, though nothing was fitted to them."}, "values": {"host_band_gap_eV": 6.73, "stable_charges": [2, 1, 0, -2], "further_charges_may_be_stable": true, "transition_levels": [{"charges": "+2/+1", "above_valence_band_eV": 1.13, "below_conduction_band_eV": 5.6}, {"charges": "+1/0", "above_valence_band_eV": 1.4, "below_conduction_band_eV": 5.33}, {"charges": "0/-2", "above_valence_band_eV": 5.81, "below_conduction_band_eV": 0.92}], "capture_of_a_carrier": {"charge_before": 1, "captures": "electron", "zero_phonon_line_eV": 5.33, "relaxation_energy_eV": 0.83, "mean_phonon_energy_meV": 88, "huang_rhys_factor": 9.3, "classical_barrier_to_nonradiative_capture_eV": 6.14, "emission_peak_if_radiative_eV": 4.5, "emission_width_at_300_K_eV": 0.66}}}}, "agreement": "The functionals r²SCAN+rVV10, HSE06 and DD-RSH-CAM agree that this defect can turn positive (a donor level) or negative (an acceptor level), and that it is stable at a charge of +2, +1, 0 and −2. A level counts here however deep it is, and needn't dope the crystal. Further charges may be stable in DD-RSH-CAM. Of the levels that can be compared, (+2/+1) differs most: r²SCAN+rVV10, HSE06 and DD-RSH-CAM put it 3%, 7% and 17% of the way up their gaps, and differ by 14% of the gap. These results aren't independent: the hybrids start from r²SCAN+rVV10's structures and spins, or from each other's, and try no other charge, and r²SCAN+rVV10 takes HSE06's band edges.", "formation_energy_from_the_elements_in_mid_gap": {"about": "The guest comes from its element at 0 K, and any atom that it replaces returns to its own, so no compound limits their chemical potentials. The Fermi level is in the middle of HSE06's gap, and each method has its own lowest charge there. The elements have r²SCAN's structures and magnetic orders in each method, but for weak moments and moves worth under 0.05 eV, and any change that r²SCAN found in a larger supercell is added in each. Unless it's noted otherwise, the r²SCAN and rev-vdW-DF2 values are VASP's, shifted by our DFT code's difference from it on single points in r²SCAN. The HSE06 value comes from the same code and supercells as its levels, with no dispersion forces. The rev-vdW-DF2 value comes from single points in VASP on r²SCAN's structures and spins, at each charge within 0.5 eV of the lowest in r²SCAN. HSE06's and rev-vdW-DF2's formation energies haven't been checked against measurements.", "r²SCAN+rVV10": {"program": "VASP, shifted towards our DFT code", "charge": 0, "energy_eV": 6.57}, "HSE06": {"program": "our DFT code", "charge": 0, "energy_eV": 6.87, "by_charge_with_fermi_level_at_valence_band_top_eV": {"+2": 5.78, "+1": 6.17, "0": 6.87, "−2": 16.75}}, "rev-vdW-DF2": {"program": "VASP, shifted towards our DFT code", "charge": 0, "energy_eV": 6.51}, "agreement": {"on_the_sign": "they agree", "spread_eV": 0.36, "spread_as_percent_of_the_mean_size": 5}}, "explaining_quantities": {"about": "These are for the first supercell, and the charges that came out stable, except those whose energy is only an estimate. Each functional relaxes from the last one's structure, and stops once it's predicted to gain under 8 meV more (16 in r²SCAN, after its first step), so distances may be a few hundredths of an Å off its own minimum, or still the last one's. One k-point can split bonds that should be equal, by as much as 6% for a soft centre in a narrow gap, and so a splitting of that size doesn't show a real distortion. A guest's move off its site may be false too. Orbitals are Kohn–Sham ones at the supercell's one k-point, which misses the band edges, and count from that functional's own valence-band top with no correction for the cell's charge, so they aren't transition levels. The nearest atoms needn't all be bonded.", "host_band_edges_on_r²SCAN+rVV10's_structure_with_the_mean_potentials_aligned": {"r²SCAN+rVV10": {"valence_band_top_eV": 0.0, "conduction_band_bottom_eV": 4.76}, "HSE06": {"valence_band_top_eV": -0.55, "conduction_band_bottom_eV": 4.96}}, "host_static_permittivity_in_r²SCAN_principal_values": [3.2, 6.3, 6.3], "r²SCAN+rVV10": {"moments_and_shares": "within VASP's atomic spheres", "nearest_atoms_of_the_replaced_atom_Å": {"N": [1.44, 1.44, 1.44]}, "by_charge": {"+2": {"nearest_atoms_Å": {"N": [1.89, 1.89, 1.89, 2.15]}, "guest_off_its_site_Å": 1.16, "largest_move_of_a_host_atom_Å": 0.42, "the_cell's_moment_μB": 0, "highest_filled_orbital": {"eV": -0.15, "percent_on_the_guest": 0}, "lowest_empty_orbital": {"eV": 1.93, "percent_on_the_guest": 35}}, "+1": {"nearest_atoms_Å": {"N": [1.94, 1.94, 1.94]}, "guest_off_its_site_Å": 0.96, "largest_move_of_a_host_atom_Å": 0.41, "the_cell's_moment_μB": 1, "moment_on_the_guest_μB": 0.2, "highest_filled_orbital": {"eV": -0.01, "percent_on_the_guest": 21}, "lowest_empty_orbital": {"eV": 0.75, "percent_on_the_guest": 30}}, "0": {"nearest_atoms_Å": {"N": [1.98, 1.98, 1.99]}, "guest_off_its_site_Å": 0.85, "largest_move_of_a_host_atom_Å": 0.59, "the_cell's_moment_μB": 0, "highest_filled_orbital": {"eV": 0.39, "percent_on_the_guest": 24}, "lowest_empty_orbital": {"eV": 4.44, "percent_on_the_guest": 30}}, "-2": {"nearest_atoms_Å": {"N": [2.06, 2.08], "B": [2.39]}, "guest_off_its_site_Å": 1.14, "largest_move_of_a_host_atom_Å": 1.26, "the_cell's_moment_μB": 0, "highest_filled_orbital": {"eV": 2.67, "percent_on_the_guest": 35}, "lowest_empty_orbital": {"eV": 4.66, "percent_on_the_guest": 30}}}}, "HSE06": {"moments_and_shares": "Hirshfeld's and Voronoi's, in our DFT code", "nearest_atoms_of_the_replaced_atom_Å": {"N": [1.44, 1.44, 1.44]}, "by_charge": {"+2": {"nearest_atoms_Å": {"N": [1.87, 1.87, 1.87, 2.11]}, "guest_off_its_site_Å": 1.07, "largest_move_of_a_host_atom_Å": 0.37, "the_cell's_moment_μB": 0, "highest_filled_orbital": {"eV": -0.17, "percent_on_the_guest": 0}, "lowest_empty_orbital": {"eV": 3.2, "percent_on_the_guest": 32}}, "+1": {"nearest_atoms_Å": {"N": [1.92, 1.93, 1.93]}, "guest_off_its_site_Å": 0.93, "largest_move_of_a_host_atom_Å": 0.35, "the_cell's_moment_μB": 1, "moment_on_the_guest_μB": 0.32, "highest_filled_orbital": {"eV": 0.18, "percent_on_the_guest": 24}, "lowest_empty_orbital": {"eV": 1.66, "percent_on_the_guest": 31}}, "0": {"nearest_atoms_Å": {"N": [1.96, 1.96, 1.96]}, "guest_off_its_site_Å": 0.83, "largest_move_of_a_host_atom_Å": 0.54, "the_cell's_moment_μB": 0, "highest_filled_orbital": {"eV": 0.61, "percent_on_the_guest": 27}, "lowest_empty_orbital": {"eV": 5.3, "percent_on_the_guest": 20}}, "-2": {"nearest_atoms_Å": {"N": [2.03, 2.04], "B": [2.35]}, "guest_off_its_site_Å": 1.12, "largest_move_of_a_host_atom_Å": 1.23, "the_cell's_moment_μB": 0, "highest_filled_orbital": {"eV": 2.89, "percent_on_the_guest": 31}, "lowest_empty_orbital": {"eV": 5.52, "percent_on_the_guest": 19}}}}, "DD-RSH-CAM": {"moments_and_shares": "Hirshfeld's and Voronoi's, in our DFT code", "nearest_atoms_of_the_replaced_atom_Å": {"N": [1.44, 1.44, 1.44]}, "by_charge": {"+2": {"nearest_atoms_Å": {"N": [1.86, 1.86, 1.87, 2.1]}, "guest_off_its_site_Å": 1.02, "largest_move_of_a_host_atom_Å": 0.35, "the_cell's_moment_μB": 0, "highest_filled_orbital": {"eV": -0.17, "percent_on_the_guest": 0}, "lowest_empty_orbital": {"eV": 4.57, "percent_on_the_guest": 32}}, "+1": {"nearest_atoms_Å": {"N": [1.91, 1.91, 1.92]}, "guest_off_its_site_Å": 0.9, "largest_move_of_a_host_atom_Å": 0.3, "the_cell's_moment_μB": 1, "moment_on_the_guest_μB": 0.33, "highest_filled_orbital": {"eV": 0.3, "percent_on_the_guest": 27}, "lowest_empty_orbital": {"eV": 2.96, "percent_on_the_guest": 33}}, "0": {"nearest_atoms_Å": {"N": [1.95, 1.96, 1.96]}, "guest_off_its_site_Å": 0.81, "largest_move_of_a_host_atom_Å": 0.53, "the_cell's_moment_μB": 0, "highest_filled_orbital": {"eV": 0.74, "percent_on_the_guest": 29}, "lowest_empty_orbital": {"eV": 6.49, "percent_on_the_guest": 21}}, "-2": {"nearest_atoms_Å": {"N": [2.03, 2.04], "B": [2.37]}, "guest_off_its_site_Å": 1.1, "largest_move_of_a_host_atom_Å": 1.21, "the_cell's_moment_μB": 0, "highest_filled_orbital": {"eV": 3.17, "percent_on_the_guest": 32}, "lowest_empty_orbital": {"eV": 6.68, "percent_on_the_guest": 21}}}}}, "structure": {"host": {"relaxed_in": "r²SCAN+rVV10", "relaxed_by": "our DFT code", "cell": {"a": 2.501, "c": 6.529}, "sites": [["B", "2c", "1/3", "2/3", 0.25], ["N", "2d", "1/3", "2/3", 0.75]], "starting_structure": "a measured one from the Crystallography Open Database"}, "defect_in_r²SCAN+rVV10": {"supercell_vectors_Å": [[3.751, -6.497, 6.529], [-7.502, 0.0, 6.529], [-5.001, -8.662, 0.0]], "the_16_nearest_atoms_from_the_guest_by_charge_Å": {"+2": [["N", -0.01, 1.68, 0.86], ["N", -1.47, -0.85, 0.82], ["N", 1.45, -0.85, 0.86], ["N", -0.01, -0.01, -2.15], ["B", 1.31, -0.77, -2.31], ["B", -0.01, 1.51, -2.33], ["B", -1.32, -0.76, -2.32], ["B", 1.29, 2.24, 1.12], ["B", -1.31, 2.25, 1.07], ["B", -2.61, 0.0, 1.05], ["B", 2.6, -0.01, 1.08], ["B", 1.3, -2.26, 1.07], ["B", -1.3, -2.25, 1.09], ["N", -2.52, 1.44, 1.02], ["N", 2.5, 1.44, 1.08], ["N", 0.0, -2.9, 1.06]], "+1": [["N", -1.52, -0.88, 0.81], ["N", -0.12, 1.53, 1.19], ["N", 1.28, -0.88, 1.16], ["N", -0.11, -0.07, -2.72], ["B", 1.16, 2.16, 1.23], ["B", 2.48, -0.09, 1.18], ["B", 1.19, -2.31, 1.07], ["B", -1.4, 2.17, 1.11], ["B", -2.69, -0.07, 0.94], ["B", -1.4, -2.29, 0.97], ["B", 1.16, -0.81, -2.61], ["B", -0.11, 1.4, -2.62], ["N", 2.39, 1.37, 1.14], ["B", -1.38, -0.81, -2.62], ["N", -2.62, 1.38, 0.95], ["N", -0.11, -2.96, 0.96]], "0": [["N", -1.41, -0.79, 1.15], ["N", -0.03, 1.59, 1.18], ["N", 1.37, -0.81, 1.19], ["B", 1.23, 2.22, 1.11], ["B", 2.55, -0.03, 1.1], ["B", 1.28, -2.22, 1.07], ["B", -1.31, -2.2, 1.08], ["B", -2.59, -0.02, 1.05], ["B", -1.3, 2.23, 1.08], ["N", -0.02, 0.0, -3.0], ["N", 2.48, 1.44, 1.01], ["N", -0.02, -2.89, 0.98], ["N", -2.53, 1.44, 0.95], ["B", 1.22, -0.72, -2.78], ["B", -0.02, 1.44, -2.78], ["B", -1.27, -0.72, -2.8]], "-2": [["N", -0.01, 1.91, -0.76], ["N", -1.35, -0.41, -1.53], ["B", -1.22, -0.28, 2.03], ["N", 0.0, 0.41, 2.68], ["B", -1.32, -1.82, -1.58], ["N", 1.48, -0.49, -2.31], ["B", 1.29, -1.8, -1.71], ["B", -2.54, 0.34, -1.27], ["B", 1.24, -0.32, 2.58], ["B", 2.49, 0.31, -1.61], ["N", -0.02, -2.53, -1.59], ["B", -1.27, 2.54, -0.96], ["B", 1.21, 2.52, -1.13], ["B", -0.01, 1.84, 2.51], ["N", -1.27, -1.78, 2.25], ["N", -2.52, 1.79, -1.05]]}}}, "notes": {"on all the methods": ["Charges from +2 to −4 were calculated, in a supercell of 96 atoms whose images lie 9.9 Å apart. There, at one mean-value k-point, away from Γ, VASP relaxed 92 defect structures with PBEsol, and then, with r²SCAN+rVV10, the best at each charge that the defect held. A relaxation stops, often at its first step in the second functional, once it is predicted to gain under 4 meV more in the first or 8 meV in the second (16 after its first step), and that gain is counted. One that runs out of steps may have up to 50 meV left. The size correction (after Kumagai and Oba) uses a static permittivity of 3.2 to 6.3 by axis. Of the structures in PBEsol, 56 began from random distortions, at charges of +2, +1, 0, −1, −2 and −3. Where PBEsol left other forms near the best there, the lowest few were relaxed in r²SCAN+rVV10 too. Last, eight in PBEsol began from the best structure of a nearby charge. That stage, with its finds carried to nearby charges, lowered the first supercell's own state by 0.57 eV at −2, 0.07 eV at −3 and 0.08 eV at −4.", "Only the nearest neighbours are listed, so longer bonds may be left out.", "Every value leaves out spin–orbit coupling, which in r²SCAN+rVV10 hardly changes the host's gap.", "The host was relaxed with its symmetry kept. On a coarser k-mesh that both codes took, VASP's gap with the supercell's PAW files differs from our DFT code's in HSE06 by −0.008 eV (−0.1%), and in DD-RSH-CAM by −0.008 eV (−0.1%).", "DD-RSH-CAM's share of exact exchange comes from the electronic permittivity in r²SCAN, and wasn't made self-consistent. Fitted to the screening in the random-phase approximation on r²SCAN's bands, its inverse range is 1.42 Å⁻¹.", "The search can still miss a lower structure. In 91 settled defects of a random sample, twelve further random starting structures at each charge that they held lowered the least energy at some Fermi level by over 0.1 eV in 11, in r²SCAN's first supercell. The median of those falls was 0.4 eV (17% of the gap), and the largest 1.9 eV. Counting unstable charges too, 27 of 424 states fell by over 0.1 eV. This record's values include no such further random structures.", "At a charge of −3 and −4, the stage with random starts replaced the search's earlier state, for a gain of under 0.5 eV. That earlier state didn't go on to any larger supercell or hybrid, where it could be the lower. ", "To scale any error here, 0.1 eV is 1.8% of this crystal's gap in HSE06. The tests and other runs of ours that the methods' notes cite mostly used earlier builds of the programs."], "on r²SCAN+rVV10": ["Aligned by the mean electrostatic potential, HSE06's valence-band top lies 0.55 eV below r²SCAN+rVV10's, and its conduction-band bottom 0.21 eV above r²SCAN+rVV10's, whose gap is 4.76 eV with the supercell's settings. Unless it is said below, a deep level stays put while those edges move, so its depth changes by that edge's shift.", "With r²SCAN+rVV10, VASP also relaxed the states that are stable or nearly so in a larger supercell, of 200 atoms whose images lie 12.5 Å apart, and corrected them likewise. That changed their energies by −0.12 eV at +2, −0.05 eV at +1, −0.04 eV at 0, −0.08 eV at −1 and −0.35 eV at −2. The results include those changes, while the structures are the first cell's. Any other charge takes the change of the nearest one that was repeated. Counting from the valence-band top, the first cell alone gave (+2/+1) at 0.10 eV; (+1/0) at 0.70 eV; (0/−2) at 5.04 eV. A still larger cell might move (0/−2) by up to as much again, either way.", "The level (0/−2) takes more than one electron at once (negative U), and there the charge −1 lies 0.11 eV higher.", "At a charge of +2, it has 4 N at 1.89 to 2.15 Å, where B had 3 N at 1.44 Å, and lies 1.2 Å off the site. At a charge of +1, with one unpaired electron and 75% of the atoms' spin on one Sb and three N, it has 3 N at 1.94 Å, where B had 3 N at 1.44 Å, and lies 1.0 Å off the site. At a charge of 0, it has 3 N at 1.98 Å, where B had 3 N at 1.44 Å, and lies 0.9 Å off the site. At a charge of −2, it has 2 N at 2.06 to 2.08 Å and 1 B at 2.39 Å, where B had 3 N at 1.44 Å (of which 1 N is now 2.79 Å away), and lies 1.1 Å off the site, and one N atom has moved 1.3 Å off its site.", "At a charge of −2 the defect can capture a hole from the valence-band top, which frees 4.77 eV. The atoms then move, by 4.8 amu^½ Å in mass-weighted distance, and give 1.11 eV to phonons, so the emission peaks at 3.66 eV. That relaxation includes its change of −0.03 eV from the first supercell to the larger one in r²SCAN+rVV10, since that cell changed the two charges' energies unequally. Of the first supercell's 1.14 eV, 0.07 eV is the correction for the cell's size, mostly for the ions' polarisation beyond it. The motion and its forces are only those within the cell. Any error in HSE06's gap passes into these energies. So this capture's relaxation probably includes a step from one well to another, which one pair of parabolas doesn't describe, and no phonon energy, Huang–Rhys factor, barrier or width is given. This capture is at the level (−1/−2), 4.77 eV above the valence-band top and 0.74 eV below the conduction-band bottom. That isn't among the levels above, since the state at a charge of −1 misses being stable by 0.11 eV where it comes nearest. In that state, with one unpaired electron and 33% of the atoms' spin on one Sb, it has 3 N at 1.98 to 2.09 Å, where B had 3 N at 1.44 Å, and lies 1.0 Å off the site. In our tests of an earlier version of this method in GaN, emission peaks were 0.15 to 0.9 eV too low, or 4 to 26% of its gap.", "Each layer's mean position in its plane was held, since in a supercell one defect can make whole layers slide, as it couldn't in a large crystal. That near the valence-band top, and at so high a charge, (+2/+1) may not lie in the gap at all, given the error of the correction for the cell's size.", "With the Fermi level at the valence-band top, the formation energy is 27.65 eV at a charge of −4. By these runs that charge is never stable, and in a larger cell the defect may not keep it.", "N₂ is taken as no richer than at 1000 K and 1 bar, and all else is at 0 K.", "The supercell's shape and volume were held, and the strain around this Sb reaches its images, so the formation energies may be too high or too low.", "The size correction reaches 2.3 eV in the first supercell, so the energy at a charge of +2 and −3 is less sure. The level (+2/+1) lies inside r²SCAN's own valence band, and would leave the gap if it moved with that edge to HSE06's. HSE06 often makes so wide a gap too narrow, by a few tenths of an eV or, in the widest, by over 2 eV, so levels may lie further from one edge or both than is given, and one just inside the true gap may be missed. The edges' error also passes into the formation energies of charged states, and of those with a shallow or localised carrier.", "The chemical potentials rest on energies at 0 K in r²SCAN+rVV10, by our DFT code, of the elements, the host and any competing phases, each relaxed within its symmetry and searched for lower magnetic states in small cells. Those phases were picked from lists of known and predicted crystals by earlier calculations and learned potentials' estimates, so one may have been missed. Unmeasured cells that seem to be only the host with a little of the guest weren't counted."], "on HSE06": ["Our DFT code then relaxed the perfect cell and seven of the defect's structures in HSE06, on the same lattice but without dispersion forces. The perfect cell's atoms hardly moved. The valence-band top is the perfect cell's highest level, moved by HSE06's step from its k-point to the true top, and the gap of 5.5 eV is HSE06's by our DFT code.", "At each structure's end our DFT code searched for a lower electronic state, with the net spin free. The atoms were held in that search, so it can miss a state that is lower only once they have moved. For the states that count it found none more than 0.03 eV lower.", "With r²SCAN+rVV10, VASP also relaxed the states that are stable or nearly so in a larger supercell, of 200 atoms whose images lie 12.5 Å apart, and corrected them likewise. That changed their energies by −0.12 eV at +2, −0.05 eV at +1, −0.04 eV at 0, −0.08 eV at −1 and −0.35 eV at −2. HSE06 wasn't run in that cell, and its energies at those charges are given the same changes. A still larger cell might move a level by up to as much again, either way. Any other charge takes the change of the nearest one that was repeated.", "As the Fermi level rises through the gap, the defect's charge goes from +2 to +1, then 0, then −2. (+2/+1) lies 0.39 eV above the valence-band top and 5.12 eV below the conduction-band bottom. (+1/0) lies 0.70 eV above the valence-band top and 4.82 eV below the conduction-band bottom. (0/−2) lies 4.94 eV above the valence-band top and 0.58 eV below the conduction-band bottom. It takes more than one electron at once (negative U), and there the charge −1 lies 0.15 eV higher.", "Counting from the valence-band top, the study from r²SCAN+rVV10's energies, in the same gap, has (+2/+1) at 0.17 eV; (+1/0) at 0.71 eV; (0/−2) at 4.89 eV.", "At a charge of +2, it has 4 N at 1.87 to 2.11 Å, where B had 3 N at 1.44 Å, and lies 1.1 Å off the site. At a charge of +1, with one unpaired electron and 51% of the atoms' spin on one Sb and one N, it has 3 N at 1.93 Å, where B had 3 N at 1.44 Å, and lies 0.9 Å off the site. At a charge of 0, it has 3 N at 1.96 Å, where B had 3 N at 1.44 Å, and lies 0.8 Å off the site. At a charge of −2, it has 2 N at 2.03 Å and 1 B at 2.35 Å, where B had 3 N at 1.44 Å (of which 1 N is now 2.77 Å away), and lies 1.1 Å off the site, and one N atom has moved 1.2 Å off its site.", "The defect's own relaxation in HSE06 gained 0.05 eV at +2, 0.05 eV at +1, 0.03 eV at 0, 0.05 eV at −1, 0.05 eV at −2, 0.04 eV at −3 and 0.05 eV at −4.", "The following capture's numbers are only for information, and aren't settled, since one of its two states isn't counted as stable. At a charge of −2 the defect can capture a hole from the valence-band top, which frees 4.79 eV. The atoms then move, by 5.1 amu^½ Å in mass-weighted distance, and give 1.22 eV to phonons, so the emission peaks at 3.57 eV. Of that relaxation, 0.07 eV is the correction for the cell's size, mostly for the ions' polarisation beyond it. The motion and its forces are only those within the cell. By the forces that set off that motion, the phonons' mean energy is 69 meV, and so the Huang–Rhys factor is 18. That makes the band 0.69 eV wide at half its height in the cold, and 0.73 eV at 300 K. The two states' parabolas cross 2.6 eV up, which is the classical barrier to capture without light. Any error in HSE06's gap passes into these energies. This capture is at the level (−1/−2), 4.79 eV above the valence-band top and 0.72 eV below the conduction-band bottom. That isn't among the levels above, since the state at a charge of −1 misses being stable by 0.15 eV where it comes nearest. In that state, with one unpaired electron and 35% of the atoms' spin on one Sb, it has 3 N at 1.98 to 2.07 Å, where B had 3 N at 1.44 Å, and lies 1.0 Å off the site.", "Each layer's mean position in its plane was held, since in a supercell one defect can make whole layers slide, as it couldn't in a large crystal.", "HSE06 often makes so wide a gap too narrow, by a few tenths of an eV or, in the widest, by over 2 eV, so levels may lie further from one edge or both than is given, and one just inside the true gap may be missed."], "on DD-RSH-CAM": ["Our DFT code then relaxed the perfect cell and seven of the defect's structures in DD-RSH-CAM, on the same lattice but without dispersion forces. The perfect cell's atoms hardly moved. The valence-band top is the perfect cell's highest level, moved by DD-RSH-CAM's step from its k-point to the true top, and the gap of 6.7 eV is DD-RSH-CAM's by our DFT code. DD-RSH-CAM's share of exact exchange falls from 100% at short range to 26% at long range, which is the inverse of the crystal's electronic permittivity, and is half way between at 0.3 Å.", "At each structure's end our DFT code searched for a lower electronic state, with the net spin free. The atoms were held in that search, so it can miss a state that is lower only once they have moved. For the states that count it found none more than 0.03 eV lower.", "With r²SCAN+rVV10, VASP also relaxed the states that are stable or nearly so in a larger supercell, of 200 atoms whose images lie 12.5 Å apart, and corrected them likewise. That changed their energies by −0.12 eV at +2, −0.05 eV at +1, −0.04 eV at 0, −0.08 eV at −1 and −0.35 eV at −2. DD-RSH-CAM wasn't run in that cell, and its energies at those charges are given the same changes. A still larger cell might move a level by up to as much again, either way. Any other charge takes the change of the nearest one that was repeated.", "As the Fermi level rises through the gap, the defect's charge goes from +2 to +1, then 0, then −2. (+2/+1) lies 1.13 eV above the valence-band top and 5.60 eV below the conduction-band bottom. (+1/0) lies 1.40 eV above the valence-band top and 5.33 eV below the conduction-band bottom. (0/−2) lies 5.81 eV above the valence-band top and 0.92 eV below the conduction-band bottom. It takes more than one electron at once, but there the charge −1 lies 0.07 eV higher, so near that a negative U isn't shown.", "Counting from the valence-band top, the study from r²SCAN+rVV10's energies, in HSE06's gap of 5.5 eV, has (+2/+1) at 0.17 eV; (+1/0) at 0.71 eV; (0/−2) at 4.89 eV. That puts (+2/+1) 5.35 eV, (+1/0) 4.80 eV and (0/−2) 0.63 eV below HSE06's conduction-band bottom.", "At a charge of +2, it has 4 N at 1.86 to 2.10 Å, where B had 3 N at 1.44 Å, and lies 1.0 Å off the site. At a charge of +1, with one unpaired electron and 54% of the atoms' spin on one Sb and one N, it has 3 N at 1.91 Å, where B had 3 N at 1.44 Å, and lies 0.9 Å off the site. At a charge of 0, it has 3 N at 1.96 Å, where B had 3 N at 1.44 Å, and lies 0.8 Å off the site. At a charge of −2, it has 2 N at 2.03 Å and 1 B at 2.37 Å, where B had 3 N at 1.44 Å (of which 1 N is now 2.75 Å away), and lies 1.1 Å off the site, and one N atom has moved 1.2 Å off its site.", "The defect's own relaxation in DD-RSH-CAM gained 0.12 eV at +2, 0.12 eV at +1, 0.07 eV at 0, 0.10 eV at −1, 0.12 eV at −2, 0.09 eV at −3 and 0.10 eV at −4.", "At a charge of +1 the defect can capture an electron from the conduction-band bottom, which frees 5.33 eV. The atoms then move, by 2.7 amu^½ Å in mass-weighted distance, and give 0.83 eV to phonons, so the emission peaks at 4.50 eV. Of that relaxation, 0.13 eV is the correction for the cell's size, mostly for the ions' polarisation beyond it. The motion and its forces are only those within the cell. By the forces that set off that motion, the phonons' mean energy is 88 meV, and so the Huang–Rhys factor is 9.3. That makes the band 0.64 eV wide at half its height in the cold, and 0.66 eV at 300 K. The two states' parabolas cross 6.1 eV up, which is the classical barrier to capture without light. Any error in DD-RSH-CAM's gap passes into these energies. Stiff modes rule the phonons' mean energy, so the Huang–Rhys factor is a lower bound. This hybrid's light, as it's calculated here, wasn't checked against measurement.", "Each layer's mean position in its plane was held, since in a supercell one defect can make whole layers slide, as it couldn't in a large crystal."]}, "run_times": ["HSE06 single point, with a search for lower states, in our DFT code (96 atoms): 127 s on 8 vCPUs (AMD EPYC).", "HSE06 relaxation, with a search for lower states, in our DFT code, 2 runs (96 atoms): 59 to 789 s each on 8 vCPUs (AMD EPYC, Intel Xeon).", "HSE06 band edges of the host in our DFT code (4 atoms): 4 s on 16 vCPUs (AMD EPYC).", "HSE06 relaxation, with a search for lower states, in our DFT code, 7 runs (96 atoms): 13 to 33 s each on one H200.", "DD-RSH-CAM single point, with a search for lower states, in our DFT code (96 atoms): 214 s on 8 vCPUs (AMD EPYC).", "DD-RSH-CAM relaxation, with a search for lower states, in our DFT code (96 atoms): 92 s on 8 vCPUs (AMD EPYC).", "DD-RSH-CAM band edges of the host in our DFT code (4 atoms): 5 s on 16 vCPUs (AMD EPYC).", "DD-RSH-CAM relaxation, with a search for lower states, in our DFT code, 7 runs (96 atoms): 19 to 34 s each on one H200.", "HSE06 single point, with a search for lower states, in our DFT code (96 atoms): 15 s on one H200.", "DD-RSH-CAM single point, with a search for lower states, in our DFT code (96 atoms): 11 s on one H200.", "HSE06 single point of a reference in our DFT code, 2 runs (2 to 12 atoms): 19 to 39 s each on 8 vCPUs (AMD EPYC).", "r²SCAN+rVV10 single point, with a search for lower states, in our DFT code, 5 runs (96 atoms): 28 to 72 s each on 8 vCPUs (AMD EPYC).", "r²SCAN+rVV10 single point of a reference in our DFT code, 2 runs (2 to 12 atoms): 4 to 7 s each on 8 vCPUs (AMD EPYC).", "G₀W₀ of the host in our DFT code (4 atoms): 4 s on 32 vCPUs (AMD EPYC).", "G₀W₀ of a doped supercell in our DFT code, 3 runs (96 atoms): 37 to 65 s each on 16 vCPUs (AMD EPYC, Intel Xeon)."]}